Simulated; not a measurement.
{"formula": "BaRuO4F", "space_group": "P-1", "property": "Mössbauer parameters", "of": {"nucleus": "99Ru"}, "method": {"name": "r²SCAN", "program": "dft", "known_error": "In our tests its isomer shifts missed 11 measured ones by 0.06 mm/s on average, of a range of 1.9."}, "notes": ["The parameters are for atoms at rest. Velocities are for the γ ray of 89.4 keV. The coupling is eQVzz, for the excited level's tabulated quadrupole moment Q of +231 mb (Stone, IAEA, INDC(NDS)-0833, 2021).", "The hyperfine field rests on the calculated magnetic order, leaves out its orbital and dipolar parts, which can be as large, and isn't given as a value. In our tests on two oxides, with parallel spins, it was 0.9 and 2.9 times the measured one.", "The isomer shift is against Ru metal, from the density at the nucleus by a straight line that is fitted to the measured shifts of 11 sites. Four of those are complex ions, which we calculated in salts of our own choice. We haven't compared this nucleus's calculated couplings with measured ones.", "The gradients are those of the magnetic state, whose order, uneven filling of the orbitals or slight distortion can give a site a gradient or an asymmetry that the structure's symmetry forbids.", "The gradient at Ru depends on how its open d shell is filled, which spin–orbit coupling, left out here, can change. In our tests on four salts of Fe with nearly degenerate d orbitals, the splittings were mostly 1.6 to 3 times too large.", "The remaining notes are on the crystal's structure and ground state.", "r²SCAN can choose the wrong magnetic order, or give one to a crystal that really has none."], "caution": "The crystal's structure or ground state is in some doubt; see the notes after the results.", "structure": {"cell": {"a": 4.772, "b": 7.15, "c": 7.769, "alpha": 67.46, "beta": 72.46, "gamma": 89.09}, "sites": [["Ba", "2i", 0.1389, 0.3552, 0.2463], ["Ru", "2i", 0.3764, 0.1463, 0.7382], ["O", "2i", 0.11, 0.9438, 0.8411], ["O", "2i", 0.2245, 0.3512, 0.6008], ["O", "2i", 0.3172, 0.9181, 0.4093], ["O", "2i", 0.497, 0.7783, 0.1118], ["F", "2i", 0.3027, 0.5777, 0.8748]], "relaxed_in": "r²SCAN", "starting_structure": "a calculated one from the Alexandria database"}, "values": {"sites": {"Ru": {"isomer_shift_mm_per_s": 0.75, "quadrupole_coupling_mm_per_s": -0.74, "Vzz_1e21_V_per_m2": -9.58, "asymmetry": 0.19, "Vzz_axis": "at 62° to its shortest bond (to O)", "contact_hyperfine_field_T": null}}}, "ground_state": {"method": "r²SCAN", "program": "dft", "energy_above_hull_meV_per_atom": 71, "magnetic_order": "antiferromagnetic"}, "notes_on_the_results": {"notes": ["At Ru the calculation gives a contact hyperfine field of size 11.8 T.", "By Löwdin's projections, Ru's d orbitals hold 5.87 electrons, and dxy + dx²−y² − (dxz + dyz)/2 − dz² is −0.30, with z along the axis of Vzz. These counts move charge from anions to cations, so they compare only between sites with like neighbours, and to about 0.03 electron. A positive imbalance makes Vzz more positive, but uneven p orbitals, which aren't counted, often outweigh it.", "The remaining notes are on the crystal's structure and ground state.", "The crystal's relaxation began in space group C2/m with 14 atoms in the primitive cell, and didn't keep that symmetry.", "Without a U, the gap in r²SCAN of a compound with moments on an open d shell can be several times too narrow.", "The ground state leaves out spin–orbit coupling, which is strong on Ru, and can change or remove the moments, and with them the order and any gap."]}, "run_times": {"this_property": ["r²SCAN single point with electric field gradients (28 atoms, 120 k-points, spin-polarised): 6.4 min on 4 vCPUs (Intel Xeon).", "r²SCAN single point (28 atoms, 120 k-points, spin-polarised): 6.2 min on 4 vCPUs (Intel Xeon).", "Together these used 50 vCPU-minutes."]}}